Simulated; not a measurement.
{"formula": "Ta2CTeSe", "space_group": "P3m1", "property": "one free layer's structure and bands, and the energy to peel it off the crystal", "method": {"name": "r²SCAN+rVV10", "program": "dft", "known_error": "In our tests its exfoliation energies lay within the wide scatter of measurements for three crystals and 35% under the one measurement for a fourth, and of gapless layers only graphene has been compared, whose work function it put 0.3 eV too low."}, "notes": ["The layer is polar, so its work functions are for its lower face and then its upper one, by the heights in its structure.", "The layer's values leave out spin–orbit coupling.", "The shortest contact between the crystal's layers is Te–Se.", "The layer was relaxed with about 14 Å of vacuum between its images, keeping its symmetry, and wasn't tested for distortions or unstable vibrations. Its cell is converged to about 0.3% by its stress, with any steps made between relaxations in fixed cells.", "The space group and the ground state are the bulk crystal's, as are the sizes of the errors in the later notes, though their warnings about the method hold for the layer too."], "caution": "Some of these results are doubtful; see the notes after them.", "values": {"exfoliation_energy_meV_per_Å2": 28.2, "exfoliation_energy_meV_per_atom": 55, "layer_band_gap_eV": 0.0, "layer_states_at_fermi_level_per_eV_per_atom": 0.19, "layer_band_overlap_eV": 0.36, "layer_work_function_eV": [5.1, 4.2], "layer_step_in_vacuum_level_eV": 0.91, "layer_magnetic_order": "none", "layer_thickness_between_outermost_nuclei_Å": 6.03, "layer_strain_when_freed_percent": 0.0, "layer_spacing_in_the_crystal_Å": 9.38, "shortest_contact_between_layers_Å": 3.87}, "structure": {"free_layer": {"layer_group_in_its_standard_setting": "p3m1", "cell": {"a": 3.366, "b": 3.366, "gamma": 120.0}, "columns": ["element", "x", "y", "height_Å"], "atoms": [["Ta", 0.3333, 0.6667, -1.277], ["Ta", 0.0, 0.0, 0.97], ["C", 0.6667, 0.3333, -0.125], ["Te", 0.3333, 0.6667, 3.017], ["Se", 0.0, 0.0, -3.017]], "relaxed_in": "r²SCAN+rVV10"}, "bulk_crystal": {"cell": {"a": 3.366, "c": 9.377}, "sites": [["Ta", "1a", 0, 0, 0], ["Ta", "1b", "1/3", "2/3", 0.2394], ["C", "1c", "2/3", "1/3", 0.1227], ["Te", "1a", 0, 0, 0.4581], ["Se", "1b", "1/3", "2/3", 0.8143]], "relaxed_in": "r²SCAN+rVV10", "starting_structure": "a calculated one from the Open Quantum Materials Database"}}, "ground_state": {"method": "r²SCAN+rVV10", "program": "dft", "energy_above_hull_meV_per_atom": 0, "magnetic_order": "none"}, "notes_on_the_results": {"notes": ["The layer's bands overlap only slightly, and the method makes gaps too narrow, so the real layer may have one."]}, "run_times": {"this_property": ["r²SCAN+rVV10 single point, 8 runs (5 atoms): from 10 s (289 k-points, cell with vacuum) to 66 s (2,023 k-points) on 4 vCPUs (AMD EPYC), summing to 4.0 min.", "r²SCAN+rVV10 single point (5 atoms, 2,023 k-points): 34 s on 16 vCPUs (AMD EPYC).", "r²SCAN+rVV10 relaxation in a fixed cell (5 atoms, 289 k-points, cell with vacuum, 4 steps): 10 s on 16 vCPUs (AMD EPYC).", "r²SCAN+rVV10 single point with band energies, 2 runs (5 atoms, 289 k-points, cell with vacuum): 13 s (bands at 161 k-points) and 19 s (bands at 444 k-points) on 16 vCPUs (AMD EPYC).", "r²SCAN+rVV10 single point with band energies (5 atoms, 289 k-points, bands at 44 k-points, cell with vacuum): 16 s on 4 vCPUs (AMD EPYC).", "Together these used 37 vCPU-minutes."]}}